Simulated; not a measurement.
{"material": "amorphous Si₂Ta₂O₉ on InGaP₂", "family": "amorphous insulators on silicon, germanium and other cubic channels", "design": {"channel": "InGaP2", "host": "Ta", "guest": "Si", "share": 0.5, "nitrogen": 0}, "what": "one periodic stack of amorphous Si₂Ta₂O₉ and InGaP₂(001), with two interfaces", "formula": "Ga24In24Ta20O102P40Si20", "method": "A stack is periodic, with two abrupt interfaces on InGaP₂(001), and has no native oxide, interlayer, hydrogen or fixed charge. Both of the channel's faces end in Ga and In. The insulator has just enough extra anions to take the electrons of the faces' cut bonds. The channel is an unstrained, ordered cell of eight atoms, and not a random alloy. The insulator was melted and quenched between the faces by the learned potential PET-MAD, with every mass set to 25 u, under restraints that keep the channel whole, its back bonds free of anions, the anions apart and the film unpolarised. Then r²SCAN relaxed it for up to about eight steps at one k-point, with the channel's inner planes held, and lined up the two sides by the potentials at their atoms. The insulator's edges are medians over 6 cells of the glass alone, which PET-MAD quenched and r²SCAN relaxed. They are from PBE0 with 1/ε∞ of exact exchange, in one snapshot of PET-MAD's zero-point and 300 K vibrations. The channel's edges are HSE06's at r²SCAN's lattice, with the valence edge raised as spin–orbit coupling raises r²SCAN's. The code is our DFT code, but for the channel's lattice and spin–orbit shift and the glass's ε∞, which are VASP's.", "check_against_measurements": {"summary": "This method failed its check, against internal photoemission from one group on 12 channels and photoemission from seven groups on silicon. Between channels, a change in the insulator's conduction edge over the channel's valence edge was 0.68 eV off (root mean square), where 0.5 was allowed and predicting no change gives 0.70. A change of insulator was 0.69 eV off for electrons, against 0.64, and 0.87 for holes, against 0.92. Without silica, both were about twice as far off as predicting no change. Against internal photoemission, the conduction edges of insulators other than silica lay 0.5 eV too low on silicon, on average, and 0.5 eV too high on germanium. Barriers for holes were 0.7 eV too high on average, and Al₂O₃'s and HfO₂'s on silicon 0.9 to 2.3 eV too high. Nine of the alloy channels weren't compared, SiGe among them. The channel's gap, which the barrier for electrons subtracts, is unchecked, as are the density, the permittivity and the bonds.", "properties": {}}, "caveats": ["The potential feels no long-range field, and it sets where the ions near the interface end up, and so the interface's dipole. Melting eight pairs again in r²SCAN moved their mean barriers by up to 0.7 eV, and the standard errors leave that out.", "A stack has a gap if r²SCAN gives it over 0.3 eV at its one k-point. The others are averaged in, and the mean is unsound if they are the majority.", "By our own rule, a cell is partly crystallised if its cations' strongest Bragg peak is over half a perfect crystal's. Glassy ones have 0.15 to 0.4 of it, and some lie between.", "The hybrid's gaps of these glasses can miss those of real films by about 2 eV either way. Silica's is 9.9 eV against a measured 8.9 (Afanas'ev and Stesmans, 2000)."], "this_stack": {"electron_barrier_ev": 1.84, "hole_barrier_ev": 3.175, "r2scan_gap_at_one_k_point_ev": 1.838}, "mean_of_all_stacks": {"electron_barrier_ev": 1.655, "hole_barrier_ev": 3.36, "percent_with_a_gap": 100.0}, "partly_crystallised": false, "strongest_bragg_peak_of_the_cations": 0.235, "mean_atom_of_the_channel_faces": {"bonds_to_insulator_anions": 2.25, "bonds_to_insulator_cations": 0.062, "bonds_along_the_face": 0.0, "share_with_under_four_bonds": 0.0}, "largest_force_left_ev_angstrom": 0.101, "quench_ps": 13.8, "structure_from_learned_potential": {"lattice_angstrom": [[11.355, 0.0, 0.0], [0.0, 11.355, 0.0], [0.0, 0.0, 32.167]], "sites_fractional": [["Ga", 0.9877, 0.0096, 0.4336], ["In", 0.2635, 0.2889, 0.4553], ["Ga", 0.9927, 0.4823, 0.4424], ["In", 0.1866, 0.7181, 0.4488], ["Ga", 0.5232, 0.0194, 0.432], ["In", 0.7685, 0.2608, 0.4394], ["Ga", 0.4918, 0.5045, 0.4409], ["In", 0.7756, 0.761, 0.4411], ["P", 0.1254, 0.375, 0.3987], ["P", 0.3853, 0.1411, 0.398], ["P", 0.1111, 0.8737, 0.3976], ["P", 0.3762, 0.639, 0.4011], ["P", 0.6137, 0.3787, 0.4012], ["P", 0.8833, 0.1357, 0.3888], ["P", 0.6187, 0.8636, 0.3967], ["P", 0.8949, 0.6245, 0.3964], ["Ga", 0.0092, 0.2567, 0.3518], ["In", 0.2563, 0.0057, 0.3551], ["Ga", 0.0021, 0.7513, 0.3514], ["In", 0.2543, 0.5041, 0.3542], ["Ga", 0.4989, 0.2507, 0.3527], ["In", 0.7475, 0.9974, 0.352], ["Ga", 0.496, 0.7483, 0.3533], ["In", 0.7501, 0.5032, 0.3541], ["P", 0.1144, 0.125, 0.3089], ["P", 0.3856, 0.375, 0.3089], ["P", 0.1144, 0.625, 0.3089], ["P", 0.3856, 0.875, 0.3089], ["P", 0.6144, 0.125, 0.3089], ["P", 0.8856, 0.375, 0.3089], ["P", 0.6144, 0.625, 0.3089], ["P", 0.8856, 0.875, 0.3089], ["Ga", 0.0, 0.0, 0.2647], ["In", 0.25, 0.25, 0.2647], ["Ga", 0.0, 0.5, 0.2647], ["In", 0.25, 0.75, 0.2647], ["Ga", 0.5, 0.0, 0.2647], ["In", 0.75, 0.25, 0.2647], ["Ga", 0.5, 0.5, 0.2647], ["In", 0.75, 0.75, 0.2647], ["P", 0.1144, 0.375, 0.2206], ["P", 0.3856, 0.125, 0.2206], ["P", 0.1144, 0.875, 0.2206], ["P", 0.3856, 0.625, 0.2206], ["P", 0.6144, 0.375, 0.2206], ["P", 0.8856, 0.125, 0.2206], ["P", 0.6144, 0.875, 0.2206], ["P", 0.8856, 0.625, 0.2206], ["Ga", 0.0, 0.25, 0.1765], ["In", 0.25, 0.0, 0.1765], ["Ga", 0.0, 0.75, 0.1765], ["In", 0.25, 0.5, 0.1765], ["Ga", 0.5, 0.25, 0.1765], ["In", 0.75, 0.0, 0.1765], ["Ga", 0.5, 0.75, 0.1765], ["In", 0.75, 0.5, 0.1765], ["P", 0.1144, 0.125, 0.1324], ["P", 0.3856, 0.375, 0.1324], ["P", 0.1144, 0.625, 0.1324], ["P", 0.3856, 0.875, 0.1324], ["P", 0.6144, 0.125, 0.1324], ["P", 0.8856, 0.375, 0.1324], ["P", 0.6144, 0.625, 0.1324], ["P", 0.8856, 0.875, 0.1324], ["Ga", 0.9978, 0.0069, 0.0895], ["In", 0.2491, 0.2458, 0.0864], ["Ga", 0.0035, 0.5037, 0.0872], ["In", 0.246, 0.7522, 0.0885], ["Ga", 0.497, 0.0062, 0.0877], ["In", 0.752, 0.2465, 0.0897], ["Ga", 0.5052, 0.4986, 0.0911], ["In", 0.7495, 0.7479, 0.0857], ["P", 0.1154, 0.3784, 0.0428], ["P", 0.3862, 0.1254, 0.0392], ["P", 0.1172, 0.8922, 0.0465], ["P", 0.3852, 0.6165, 0.05], ["P", 0.6275, 0.3827, 0.0489], ["P", 0.8831, 0.1261, 0.0431], ["P", 0.6071, 0.8809, 0.0433], ["P", 0.8983, 0.6319, 0.0392], ["Ga", 0.9844, 0.2683, 0.0012], ["In", 0.2609, 0.9818, 0.9939], ["Ga", 0.9997, 0.787, 0.9991], ["In", 0.2826, 0.4751, 0.0009], ["Ga", 0.5118, 0.267, 0.004], ["In", 0.7621, 0.9839, 0.0005], ["Ga", 0.4738, 0.756, 0.0072], ["In", 0.776, 0.4846, 0.0011], ["O", 0.5497, 0.6391, 0.8919], ["Ta", 0.4543, 0.5987, 0.6289], ["Ta", 0.9979, 0.2384, 0.5065], ["O", 0.8497, 0.9382, 0.4611], ["O", 0.4443, 0.0806, 0.5539], ["Ta", 0.1029, 0.1206, 0.9155], ["Si", 0.3961, 0.439, 0.7279], ["Si", 0.4099, 0.1169, 0.8174], ["O", 0.8779, 0.8599, 0.9717], ["O", 0.7772, 0.6261, 0.4863], ["O", 0.3732, 0.8376, 0.7144], ["O", 0.8302, 0.4746, 0.7641], ["O", 0.4147, 0.3302, 0.6962], ["O", 0.8789, 0.7971, 0.5412], ["O", 0.3358, 0.8106, 0.9798], ["Ta", 0.514, 0.5158, 0.933], ["O", 0.9513, 0.9345, 0.6761], ["Si", 0.5822, 0.7579, 0.9176], ["Ta", 0.0524, 0.3079, 0.8395], ["O", 0.049, 0.1636, 0.7993], ["O", 0.5036, 0.0591, 0.7856], ["O", 0.8968, 0.3285, 0.8213], ["Si", 0.3859, 0.0608, 0.5075], ["O", 0.5595, 0.0897, 0.9037], ["Ta", 0.7287, 0.8507, 0.5653], ["Ta", 0.7927, 0.4633, 0.8217], ["O", 0.8799, 0.3559, 0.9644], ["O", 0.6606, 0.7067, 0.5489], ["O", 0.1641, 0.2051, 0.8691], ["Ta", 0.1605, 0.1105, 0.7629], ["O", 0.4399, 0.4032, 0.7736], ["O", 0.1677, 0.8744, 0.6541], ["Si", 0.6117, 0.5947, 0.7027], ["O", 0.8223, 0.4434, 0.8838], ["O", 0.1885, 0.7279, 0.7249], ["Ta", 0.8655, 0.8823, 0.9063], ["O", 0.4326, 0.3864, 0.9754], ["O", 0.6985, 0.4845, 0.6995], ["O", 0.7138, 0.9718, 0.5257], ["O", 0.2609, 0.9868, 0.5089], ["O", 0.7973, 0.6298, 0.8324], ["Si", 0.1422, 0.3938, 0.7424], ["Ta", 0.3638, 0.5559, 0.5229], ["Ta", 0.2913, 0.8082, 0.7675], ["O", 0.4858, 0.865, 0.911], ["O", 0.8527, 0.9028, 0.8462], ["O", 0.5008, 0.4395, 0.6336], ["O", 0.6201, 0.1714, 0.9774], ["O", 0.232, 0.0362, 0.934], ["O", 0.3012, 0.6066, 0.6538], ["O", 0.2706, 0.6716, 0.7997], ["Ta", 0.2292, 0.7034, 0.9451], ["O", 0.9262, 0.3412, 0.5526], ["O", 0.4698, 0.9724, 0.4819], ["O", 0.4174, 0.7805, 0.6374], ["O", 0.6591, 0.482, 0.9546], ["O", 0.1081, 0.8103, 0.9561], ["O", 0.089, 0.8151, 0.4963], ["O", 0.769, 0.0765, 0.6566], ["Ta", 0.2091, 0.8506, 0.5381], ["O", 0.1305, 0.3242, 0.4987], ["Ta", 0.8388, 0.43, 0.5867], ["O", 0.0906, 0.4551, 0.8657], ["O", 0.6617, 0.901, 0.7672], ["Si", 0.3769, 0.1195, 0.5959], ["O", 0.3634, 0.5868, 0.9481], ["O", 0.0255, 0.141, 0.5545], ["O", 0.4606, 0.2374, 0.8371], ["O", 0.6636, 0.0896, 0.4526], ["Ta", 0.185, 0.5787, 0.8401], ["O", 0.8068, 0.8814, 0.6159], ["O", 0.2975, 0.1558, 0.7913], ["O", 0.2047, 0.9403, 0.782], ["O", 0.0846, 0.1924, 0.9671], ["O", 0.4559, 0.6081, 0.572], ["O", 0.7345, 0.2474, 0.9098], ["Ta", 0.8604, 0.4314, 0.7033], ["Ta", 0.4683, 0.3987, 0.832], ["O", 0.0479, 0.6721, 0.8193], ["O", 0.0736, 0.0876, 0.6344], ["O", 0.8289, 0.1602, 0.4952], ["Si", 0.1153, 0.0835, 0.5862], ["O", 0.2418, 0.1466, 0.5845], ["O", 0.3642, 0.4505, 0.4731], ["O", 0.025, 0.4356, 0.7178], ["O", 0.1267, 0.4075, 0.793], ["O", 0.5946, 0.9293, 0.8442], ["O", 0.2924, 0.6983, 0.5039], ["O", 0.5019, 0.406, 0.8915], ["Si", 0.817, 0.9427, 0.6612], ["O", 0.3891, 0.0254, 0.8559], ["O", 0.4259, 0.2321, 0.6197], ["O", 0.3274, 0.4824, 0.8431], ["O", 0.262, 0.4801, 0.5521], ["O", 0.7115, 0.8095, 0.9107], ["O", 0.5667, 0.7018, 0.9647], ["O", 0.5516, 0.5588, 0.4949], ["Si", 0.6677, 0.1383, 0.9312], ["O", 0.395, 0.004, 0.6256], ["O", 0.7099, 0.4825, 0.552], ["O", 0.8567, 0.7827, 0.7687], ["Si", 0.7632, 0.0373, 0.4845], ["O", 0.0524, 0.5954, 0.4797], ["O", 0.1267, 0.0321, 0.7121], ["Si", 0.8503, 0.3313, 0.9128], ["O", 0.9082, 0.3605, 0.4667], ["Si", 0.5519, 0.9272, 0.7959], ["O", 0.165, 0.2554, 0.7325], ["O", 0.0499, 0.1197, 0.4681], ["Ta", 0.9961, 0.6808, 0.5318], ["O", 0.967, 0.2606, 0.8955], ["Si", 0.6762, 0.59, 0.5196], ["Si", 0.7449, 0.2168, 0.6559], ["O", 0.3705, 0.1912, 0.4905], ["Ta", 0.2709, 0.763, 0.6766], ["O", 0.8815, 0.4736, 0.646], ["Si", 0.4903, 0.3091, 0.6543], ["O", 0.4433, 0.8358, 0.7918], ["O", 0.596, 0.6491, 0.656], ["O", 0.1244, 0.9439, 0.5756], ["O", 0.1513, 0.5927, 0.9759], ["O", 0.9907, 0.0038, 0.9067], ["Ta", 0.9041, 0.751, 0.8261], ["O", 0.6316, 0.4368, 0.8211], ["O", 0.6098, 0.2435, 0.6681], ["O", 0.2115, 0.6745, 0.8867], ["O", 0.3582, 0.8436, 0.5658], ["O", 0.5807, 0.888, 0.5921], ["O", 0.8282, 0.2733, 0.6937], ["Si", 0.5059, 0.9766, 0.8801], ["O", 0.7718, 0.2882, 0.6136], ["O", 0.9265, 0.5687, 0.5666], ["Si", 0.7381, 0.8078, 0.7413], ["O", 0.1211, 0.7127, 0.5659], ["O", 0.9419, 0.7477, 0.89], ["O", 0.7501, 0.8642, 0.6955], ["O", 0.7615, 0.0313, 0.9376], ["O", 0.2573, 0.4708, 0.7295], ["Si", 0.081, 0.9836, 0.6684], ["O", 0.6624, 0.6872, 0.736], ["O", 0.4755, 0.5539, 0.714], ["Si", 0.4433, 0.8843, 0.6034]]}, "structure_after_r2scan": {"lattice_angstrom": [[11.355, 0.0, 0.0], [0.0, 11.355, 0.0], [0.0, 0.0, 32.167]], "sites_fractional": [["Ga", 0.9833, 0.006, 0.434], ["In", 0.2566, 0.2825, 0.4554], ["Ga", 0.9869, 0.4765, 0.4417], ["In", 0.1788, 0.7113, 0.4484], ["Ga", 0.5178, 0.0161, 0.432], ["In", 0.7625, 0.2561, 0.4391], ["Ga", 0.4835, 0.5012, 0.4403], ["In", 0.7715, 0.756, 0.4422], ["P", 0.1216, 0.3706, 0.3985], ["P", 0.3824, 0.1406, 0.398], ["P", 0.1079, 0.8712, 0.398], ["P", 0.3712, 0.6386, 0.4011], ["P", 0.6088, 0.3762, 0.401], ["P", 0.8807, 0.1331, 0.3887], ["P", 0.6146, 0.8596, 0.3973], ["P", 0.892, 0.6236, 0.3963], ["Ga", 0.0064, 0.2542, 0.3516], ["In", 0.2535, 0.0031, 0.3556], ["Ga", 0.0003, 0.75, 0.3514], ["In", 0.252, 0.5013, 0.3544], ["Ga", 0.4975, 0.2492, 0.3526], ["In", 0.7443, 0.9938, 0.3525], ["Ga", 0.4932, 0.7458, 0.3532], ["In", 0.7472, 0.5005, 0.3544], ["P", 0.1144, 0.125, 0.3089], ["P", 0.3856, 0.375, 0.3089], ["P", 0.1144, 0.625, 0.3089], ["P", 0.3856, 0.875, 0.3089], ["P", 0.6144, 0.125, 0.3089], ["P", 0.8856, 0.375, 0.3089], ["P", 0.6144, 0.625, 0.3089], ["P", 0.8856, 0.875, 0.3089], ["Ga", 0.0, 0.0, 0.2647], ["In", 0.25, 0.25, 0.2647], ["Ga", 0.0, 0.5, 0.2647], ["In", 0.25, 0.75, 0.2647], ["Ga", 0.5, 0.0, 0.2647], ["In", 0.75, 0.25, 0.2647], ["Ga", 0.5, 0.5, 0.2647], ["In", 0.75, 0.75, 0.2647], ["P", 0.1144, 0.375, 0.2206], ["P", 0.3856, 0.125, 0.2206], ["P", 0.1144, 0.875, 0.2206], ["P", 0.3856, 0.625, 0.2206], ["P", 0.6144, 0.375, 0.2206], ["P", 0.8856, 0.125, 0.2206], ["P", 0.6144, 0.875, 0.2206], ["P", 0.8856, 0.625, 0.2206], ["Ga", 0.0, 0.25, 0.1765], ["In", 0.25, 0.0, 0.1765], ["Ga", 0.0, 0.75, 0.1765], ["In", 0.25, 0.5, 0.1765], ["Ga", 0.5, 0.25, 0.1765], ["In", 0.75, 0.0, 0.1765], ["Ga", 0.5, 0.75, 0.1765], ["In", 0.75, 0.5, 0.1765], ["P", 0.1144, 0.125, 0.1324], ["P", 0.3856, 0.375, 0.1324], ["P", 0.1144, 0.625, 0.1324], ["P", 0.3856, 0.875, 0.1324], ["P", 0.6144, 0.125, 0.1324], ["P", 0.8856, 0.375, 0.1324], ["P", 0.6144, 0.625, 0.1324], ["P", 0.8856, 0.875, 0.1324], ["Ga", 0.9979, 0.0063, 0.0894], ["In", 0.2494, 0.245, 0.0866], ["Ga", 0.0029, 0.5028, 0.0872], ["In", 0.2462, 0.7516, 0.0887], ["Ga", 0.4972, 0.0051, 0.0879], ["In", 0.7528, 0.2453, 0.0899], ["Ga", 0.506, 0.497, 0.0914], ["In", 0.7494, 0.7473, 0.0858], ["P", 0.113, 0.3744, 0.0427], ["P", 0.3852, 0.1235, 0.0392], ["P", 0.1151, 0.8897, 0.0463], ["P", 0.3826, 0.6117, 0.0505], ["P", 0.6265, 0.3799, 0.0485], ["P", 0.8811, 0.1227, 0.0426], ["P", 0.6045, 0.8775, 0.0432], ["P", 0.8961, 0.6292, 0.0389], ["Ga", 0.9824, 0.2637, 0.0007], ["In", 0.2583, 0.9807, 0.9944], ["Ga", 0.9955, 0.7842, 0.9995], ["In", 0.2794, 0.471, 0.001], ["Ga", 0.5112, 0.2628, 0.004], ["In", 0.7573, 0.982, 1.0], ["Ga", 0.4698, 0.7512, 0.0079], ["In", 0.774, 0.481, 0.0003], ["O", 0.5397, 0.6357, 0.8921], ["Ta", 0.4471, 0.5829, 0.6291], ["Ta", 0.9923, 0.2335, 0.5068], ["O", 0.8432, 0.9351, 0.4603], ["O", 0.4335, 0.0704, 0.5546], ["Ta", 0.0989, 0.1115, 0.9153], ["Si", 0.3913, 0.4269, 0.7279], ["Si", 0.4001, 0.1077, 0.8178], ["O", 0.8726, 0.8552, 0.9718], ["O", 0.7695, 0.614, 0.4854], ["O", 0.3646, 0.8175, 0.7144], ["O", 0.8268, 0.4635, 0.7641], ["O", 0.4186, 0.3145, 0.6987], ["O", 0.8647, 0.788, 0.5386], ["O", 0.3305, 0.8069, 0.9811], ["Ta", 0.5092, 0.5097, 0.9336], ["O", 0.9444, 0.903, 0.6693], ["Si", 0.5754, 0.7522, 0.9185], ["Ta", 0.0469, 0.2951, 0.8382], ["O", 0.0402, 0.1479, 0.799], ["O", 0.502, 0.054, 0.7881], ["O", 0.8903, 0.3151, 0.8209], ["Si", 0.3772, 0.0529, 0.5079], ["O", 0.5558, 0.0861, 0.9019], ["Ta", 0.7138, 0.8417, 0.5632], ["Ta", 0.7877, 0.4514, 0.8215], ["O", 0.8776, 0.3512, 0.9637], ["O", 0.6475, 0.6978, 0.5466], ["O", 0.159, 0.1942, 0.8681], ["Ta", 0.148, 0.0935, 0.7621], ["O", 0.4321, 0.402, 0.7747], ["O", 0.166, 0.8647, 0.6538], ["Si", 0.6057, 0.5818, 0.7019], ["O", 0.8217, 0.4363, 0.8832], ["O", 0.1758, 0.7151, 0.7244], ["Ta", 0.8597, 0.8738, 0.9068], ["O", 0.431, 0.3824, 0.9753], ["O", 0.6897, 0.4691, 0.7008], ["O", 0.7038, 0.9661, 0.5245], ["O", 0.2531, 0.9772, 0.5089], ["O", 0.7919, 0.6186, 0.8314], ["Si", 0.1365, 0.3729, 0.7403], ["Ta", 0.353, 0.5495, 0.522], ["Ta", 0.2815, 0.7938, 0.7673], ["O", 0.4806, 0.862, 0.9133], ["O", 0.845, 0.8931, 0.8467], ["O", 0.4944, 0.4232, 0.634], ["O", 0.6162, 0.1651, 0.9764], ["O", 0.2287, 0.0281, 0.9337], ["O", 0.2923, 0.5906, 0.6525], ["O", 0.265, 0.6551, 0.7986], ["Ta", 0.2249, 0.7009, 0.9466], ["O", 0.9158, 0.3385, 0.551], ["O", 0.4622, 0.9675, 0.4814], ["O", 0.4121, 0.7643, 0.6379], ["O", 0.6566, 0.4803, 0.9536], ["O", 0.1012, 0.8049, 0.9558], ["O", 0.0776, 0.8073, 0.4956], ["O", 0.7722, 0.0643, 0.6549], ["Ta", 0.195, 0.8437, 0.5381], ["O", 0.124, 0.3199, 0.4989], ["Ta", 0.8288, 0.4228, 0.5863], ["O", 0.0841, 0.4472, 0.8627], ["O", 0.6506, 0.8874, 0.7681], ["Si", 0.3676, 0.1058, 0.5972], ["O", 0.3589, 0.5824, 0.9488], ["O", 0.0176, 0.1416, 0.5565], ["O", 0.4409, 0.2325, 0.8371], ["O", 0.658, 0.0868, 0.4523], ["Ta", 0.1803, 0.5741, 0.8422], ["O", 0.7855, 0.8635, 0.6152], ["O", 0.2887, 0.1346, 0.7895], ["O", 0.1917, 0.9232, 0.7813], ["O", 0.0808, 0.184, 0.9668], ["O", 0.4475, 0.5917, 0.572], ["O", 0.7315, 0.2418, 0.9094], ["Ta", 0.854, 0.4196, 0.7029], ["Ta", 0.4615, 0.3921, 0.833], ["O", 0.0435, 0.6671, 0.8201], ["O", 0.0642, 0.0754, 0.636], ["O", 0.8241, 0.1544, 0.4952], ["Si", 0.1042, 0.0764, 0.5874], ["O", 0.2327, 0.1352, 0.5864], ["O", 0.354, 0.4462, 0.4717], ["O", 0.0198, 0.4183, 0.7162], ["O", 0.1218, 0.382, 0.7908], ["O", 0.5846, 0.9154, 0.8453], ["O", 0.2837, 0.6932, 0.5034], ["O", 0.5011, 0.4, 0.8916], ["Si", 0.8082, 0.9265, 0.6594], ["O", 0.3815, 0.0172, 0.8568], ["O", 0.4171, 0.2166, 0.6219], ["O", 0.3211, 0.4761, 0.8454], ["O", 0.2467, 0.4775, 0.5502], ["O", 0.7052, 0.802, 0.9114], ["O", 0.5625, 0.696, 0.9654], ["O", 0.5433, 0.5493, 0.4941], ["Si", 0.6636, 0.1329, 0.9303], ["O", 0.3847, 0.9892, 0.6263], ["O", 0.6995, 0.4736, 0.5517], ["O", 0.8484, 0.7733, 0.7687], ["Si", 0.7568, 0.0329, 0.4842], ["O", 0.0444, 0.5883, 0.4795], ["O", 0.0976, 0.0109, 0.7138], ["Si", 0.8482, 0.3244, 0.9126], ["O", 0.9039, 0.3535, 0.4656], ["Si", 0.5429, 0.9186, 0.797], ["O", 0.1586, 0.2344, 0.7295], ["O", 0.0465, 0.1143, 0.4689], ["Ta", 0.9841, 0.6725, 0.531], ["O", 0.9641, 0.2524, 0.8952], ["Si", 0.6673, 0.5797, 0.5186], ["Si", 0.7433, 0.2039, 0.6549], ["O", 0.3605, 0.1838, 0.4915], ["Ta", 0.2611, 0.7456, 0.6764], ["O", 0.8699, 0.4655, 0.6463], ["Si", 0.487, 0.2933, 0.6553], ["O", 0.4306, 0.8322, 0.7919], ["O", 0.5923, 0.6326, 0.6546], ["O", 0.1077, 0.9384, 0.5744], ["O", 0.1479, 0.5891, 0.9767], ["O", 0.9863, 0.9949, 0.9065], ["Ta", 0.8972, 0.7418, 0.8263], ["O", 0.6277, 0.4198, 0.8208], ["O", 0.6069, 0.2251, 0.6665], ["O", 0.2079, 0.6708, 0.8876], ["O", 0.3411, 0.8298, 0.5674], ["O", 0.565, 0.8771, 0.5892], ["O", 0.823, 0.2614, 0.6933], ["Si", 0.4994, 0.9701, 0.881], ["O", 0.7688, 0.2767, 0.6129], ["O", 0.9148, 0.5627, 0.5668], ["Si", 0.7294, 0.7981, 0.7416], ["O", 0.1066, 0.7071, 0.5659], ["O", 0.9323, 0.737, 0.8905], ["O", 0.742, 0.86, 0.6967], ["O", 0.7562, 0.0249, 0.9365], ["O", 0.2509, 0.4508, 0.727], ["Si", 0.07, 0.9654, 0.6677], ["O", 0.6554, 0.677, 0.7344], ["O", 0.4672, 0.543, 0.712], ["Si", 0.4304, 0.8692, 0.6038]]}, "definitions": "The barrier for holes is the channel's valence edge less the insulator's, and that for electrons is the insulator's conduction edge less the channel's. By our own rule, the glass's valence edge passes over one filled level for every 20 anions, which in oxides usually puts it 0.2 to 0.7 eV under the highest, and with nitrogen can put it further. Its conduction edge passes over up to as many empty levels that are spread over fewer than ten atoms.", "run_times": ["r²SCAN and HSE06 on the channel's crystal in our DFT code (8 atoms): 85 s on 16 vCPUs (Intel Xeon).", "melt, quench and vibrations of the glass with PET-MAD, 6 runs (104 atoms): 1,718 to 2,191 s each on 4 vCPUs (AMD EPYC).", "r²SCAN relaxation of the glass in our DFT code, 6 runs (104 atoms): 182 to 539 s each on 16 vCPUs (AMD EPYC, Intel Xeon).", "levels of the glass in our DFT code, once with HSE06 and twice with dielectric-dependent PBE0, 6 runs (104 atoms): 229 to 577 s each on 16 vCPUs (AMD EPYC, Intel Xeon).", "melt and quench of the insulator on the channel with PET-MAD, 10 runs (230 atoms): 535 to 1,407 s each on 16 vCPUs (AMD EPYC, Intel Xeon).", "r²SCAN relaxation of the stack in our DFT code, 10 runs (230 atoms): 149 to 795 s each on 16 vCPUs (AMD EPYC, Intel Xeon)."]}